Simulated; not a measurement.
{"series": "Core levels after adsorption of compounds of Ga on bare cubic TaN(100), distorted", "what_changes": "the ligands", "about": "These values are gathered from the members' own records, and the series may have further members that aren't given here. A pair of members is compared in the methods that have both. The methods disagree on it if two put it in opposite orders, each by more than any stated margin, and it's otherwise too close to tell if one is within that margin. Signs are counted likewise. A percentage is null where the mean size is within the margin. Agreement between methods doesn't show that they're right.", "quantities": [{"quantity": "Ga 2p3/2 binding energy from the Fermi level, in eV", "methods_and_checks": ["Plane-wave PAW DFT in VASP 6.6.1, as the difference of total energies with and without a core hole, corrected on a surface for the hole's periodic images. Each functional takes the same structure, which r²SCAN+rVV10 in our DFT code relaxed, mostly from a learned potential's proposal. Each element's binding energies are tied to one measured line, so the functionals' agreement on their size shows little, and it's their changes between members that test them. The runs have a frozen core, and on our test molecules r²SCAN's 2p shifts of Al, Si, P and S were on average 6 to 7% larger than all-electron PySCF's, by up to 0.6 eV, and some metals' were off by as large a share or more. A small shift whose initial- and final-state parts nearly cancel can be off by a larger one. A member with unlike atoms of an element gives the sort that its note names. Unless the quantity names an element, that atom can be of another element from one member to the next, as the one that binds comes first. Outside metals each face has its own zero, its vacuum level, so a change of binding energy between faces includes that of their potentials, and spectra wouldn't show it as it stands. Members can differ in their site and coverage, and their own records have the known errors."], "members": [{"member": "GaMe3", "note": "2p3/2 of Ga in GaMe3, bonded to 3 C, and to N of the surface; its own record has a doubt; its sort is unchecked against measurements. Here the slab is probably too thin or too distorted, so Ta's lines may be off by 0.8 eV, which can be most of a shift, and others are less sure.", "r²SCAN": 1117.71, "RPBE": 1117.57, "PBEsol": 1117.46}, {"member": "GaEt3", "note": "2p3/2 of Ga in GaEt3, bonded to 3 C, and to N of the surface; its own record has a doubt; its sort is unchecked against measurements. Here the slab is probably too thin or too distorted, so Ta's lines may be off by 0.8 eV, which can be most of a shift, and others are less sure.", "r²SCAN": 1117.11, "RPBE": 1117.02, "PBEsol": 1116.89}], "agreement": {"margin": 0.1, "all methods": {"on_each_member's_sign": {"agree": 2, "disagree": 0}, "on_each_pair's_order": {"agree": 1, "disagree": 0}}, "RPBE against r²SCAN": {"on_each_member's_sign": {"agree": 2, "disagree": 0}, "on_each_pair's_order": {"agree": 1, "disagree": 0}, "mean_difference": -0.115, "mean_absolute_difference_as_percent_of_the_mean_size": 0.0, "mean_absolute_difference_in_changes_between_members_as_percent_of_their_mean_size": 8.3}, "PBEsol against r²SCAN": {"on_each_member's_sign": {"agree": 2, "disagree": 0}, "on_each_pair's_order": {"agree": 1, "disagree": 0}, "mean_difference": -0.235, "mean_absolute_difference_as_percent_of_the_mean_size": 0.0, "mean_absolute_difference_in_changes_between_members_as_percent_of_their_mean_size": 5.0}}}, {"quantity": "shift of the named atom's line from the free molecule's, in eV", "methods_and_checks": ["Plane-wave PAW DFT in VASP 6.6.1, as the difference of total energies with and without a core hole, corrected on a surface for the hole's periodic images. Each functional takes the same structure, which r²SCAN+rVV10 in our DFT code relaxed, mostly from a learned potential's proposal. Each element's binding energies are tied to one measured line, so the functionals' agreement on their size shows little, and it's their changes between members that test them. The runs have a frozen core, and on our test molecules r²SCAN's 2p shifts of Al, Si, P and S were on average 6 to 7% larger than all-electron PySCF's, by up to 0.6 eV, and some metals' were off by as large a share or more. A small shift whose initial- and final-state parts nearly cancel can be off by a larger one. A member with unlike atoms of an element gives the sort that its note names. Unless the quantity names an element, that atom can be of another element from one member to the next, as the one that binds comes first. Outside metals each face has its own zero, its vacuum level, so a change of binding energy between faces includes that of their potentials, and spectra wouldn't show it as it stands. Members can differ in their site and coverage, and their own records have the known errors."], "members": [{"member": "GaMe3", "note": "2p3/2 of Ga in GaMe3, bonded to 3 C, and to N of the surface; counted from free GaMe3's Ga bonded to 3 C; its own record has a doubt; its sort is unchecked against measurements. Here the slab is probably too thin or too distorted, so Ta's lines may be off by 0.8 eV, which can be most of a shift, and others are less sure.", "r²SCAN": -2.17, "RPBE": -2.26, "PBEsol": -2.12}, {"member": "GaEt3", "note": "2p3/2 of Ga in GaEt3, bonded to 3 C, and to N of the surface; counted from free GaEt3's Ga bonded to 3 C; its own record has a doubt; its sort is unchecked against measurements. Here the slab is probably too thin or too distorted, so Ta's lines may be off by 0.8 eV, which can be most of a shift, and others are less sure.", "r²SCAN": -2.37, "RPBE": -2.41, "PBEsol": -2.28}], "agreement": {"margin": 0.1, "all methods": {"on_each_member's_sign": {"agree": 2, "disagree": 0}, "on_each_pair's_order": {"agree": 1, "disagree": 0}}, "RPBE against r²SCAN": {"on_each_member's_sign": {"agree": 2, "disagree": 0}, "on_each_pair's_order": {"agree": 1, "disagree": 0}, "mean_difference": -0.065, "mean_absolute_difference_as_percent_of_the_mean_size": 2.9, "mean_absolute_difference_in_changes_between_members_as_percent_of_their_mean_size": 25.0}, "PBEsol against r²SCAN": {"on_each_member's_sign": {"agree": 2, "disagree": 0}, "on_each_pair's_order": {"agree": 1, "disagree": 0}, "mean_difference": 0.07, "mean_absolute_difference_as_percent_of_the_mean_size": 3.1, "mean_absolute_difference_in_changes_between_members_as_percent_of_their_mean_size": 20.0}}}, {"quantity": "C 1s binding energy from the Fermi level, in eV", "methods_and_checks": ["Plane-wave PAW DFT in VASP 6.6.1, as the difference of total energies with and without a core hole, corrected on a surface for the hole's periodic images. Each functional takes the same structure, which r²SCAN+rVV10 in our DFT code relaxed, mostly from a learned potential's proposal. Each element's binding energies are tied to one measured line, so the functionals' agreement on their size shows little, and it's their changes between members that test them. The runs have a frozen core, and on our test molecules r²SCAN's 2p shifts of Al, Si, P and S were on average 6 to 7% larger than all-electron PySCF's, by up to 0.6 eV, and some metals' were off by as large a share or more. A small shift whose initial- and final-state parts nearly cancel can be off by a larger one. A member with unlike atoms of an element gives the sort that its note names. Unless the quantity names an element, that atom can be of another element from one member to the next, as the one that binds comes first. Outside metals each face has its own zero, its vacuum level, so a change of binding energy between faces includes that of their potentials, and spectra wouldn't show it as it stands. Members can differ in their site and coverage, and their own records have the known errors."], "members": [{"member": "GaMe3", "note": "1s of C in GaMe3, bonded to 3 H and Ga, and to Ta of the surface; its own record has a doubt; its sort is unchecked against measurements. Here the slab is probably too thin or too distorted, so Ta's lines may be off by 0.8 eV, which can be most of a shift, and others are less sure.", "r²SCAN": 284.81, "RPBE": 284.77, "PBEsol": 284.75}, {"member": "GaEt3", "note": "1s of C in GaEt3, bonded to 2 H, C and Ga, and to Ta of the surface; its own record has a doubt; its sort is unchecked against measurements. Here the slab is probably too thin or too distorted, so Ta's lines may be off by 0.8 eV, which can be most of a shift, and others are less sure.", "r²SCAN": 284.6, "RPBE": 284.58, "PBEsol": 284.58}], "agreement": {"margin": 0.1, "all methods": {"on_each_member's_sign": {"agree": 2, "disagree": 0}, "on_each_pair's_order": {"agree": 1, "disagree": 0}}, "RPBE against r²SCAN": {"on_each_member's_sign": {"agree": 2, "disagree": 0}, "on_each_pair's_order": {"agree": 1, "disagree": 0}, "mean_difference": -0.03, "mean_absolute_difference_as_percent_of_the_mean_size": 0.0, "mean_absolute_difference_in_changes_between_members_as_percent_of_their_mean_size": 9.5}, "PBEsol against r²SCAN": {"on_each_member's_sign": {"agree": 2, "disagree": 0}, "on_each_pair's_order": {"agree": 1, "disagree": 0}, "mean_difference": -0.04, "mean_absolute_difference_as_percent_of_the_mean_size": 0.0, "mean_absolute_difference_in_changes_between_members_as_percent_of_their_mean_size": 19.0}}}, {"quantity": "shift from the substrate's own line, of a surface atom that the species has changed, in eV", "methods_and_checks": ["Plane-wave PAW DFT in VASP 6.6.1, as the difference of total energies with and without a core hole, corrected on a surface for the hole's periodic images. Each functional takes the same structure, which r²SCAN+rVV10 in our DFT code relaxed, mostly from a learned potential's proposal. Each element's binding energies are tied to one measured line, so the functionals' agreement on their size shows little, and it's their changes between members that test them. The runs have a frozen core, and on our test molecules r²SCAN's 2p shifts of Al, Si, P and S were on average 6 to 7% larger than all-electron PySCF's, by up to 0.6 eV, and some metals' were off by as large a share or more. A small shift whose initial- and final-state parts nearly cancel can be off by a larger one. A member with unlike atoms of an element gives the sort that its note names. Unless the quantity names an element, that atom can be of another element from one member to the next, as the one that binds comes first. Outside metals each face has its own zero, its vacuum level, so a change of binding energy between faces includes that of their potentials, and spectra wouldn't show it as it stands. Members can differ in their site and coverage, and their own records have the known errors."], "members": [{"member": "GaMe3", "note": "4f7/2 of surface Ta bonded to 5 N and H, and to C of the species; its own record has a doubt; its sort is unchecked against measurements. Here the slab is probably too thin or too distorted, so Ta's lines may be off by 0.8 eV, which can be most of a shift, and others are less sure.", "r²SCAN": -0.06, "RPBE": -0.09, "PBEsol": -0.09}, {"member": "GaEt3", "note": "4f7/2 of surface Ta bonded to 5 N and H, and to C of the species; its own record has a doubt; its sort is unchecked against measurements. Here the slab is probably too thin or too distorted, so Ta's lines may be off by 0.8 eV, which can be most of a shift, and others are less sure.", "r²SCAN": -0.05, "RPBE": -0.11, "PBEsol": -0.12}], "agreement": {"margin": 0.1, "all methods": {"on_each_member's_sign": {"agree": 0, "disagree": 0, "too_close_to_tell": 2}, "on_each_pair's_order": {"agree": 0, "disagree": 0, "too_close_to_tell": 1}}, "RPBE against r²SCAN": {"on_each_member's_sign": {"agree": 0, "disagree": 0, "too_close_to_tell": 2}, "on_each_pair's_order": {"agree": 0, "disagree": 0, "too_close_to_tell": 1}, "mean_difference": -0.045, "mean_absolute_difference_as_percent_of_the_mean_size": null, "mean_absolute_difference_in_changes_between_members_as_percent_of_their_mean_size": null}, "PBEsol against r²SCAN": {"on_each_member's_sign": {"agree": 0, "disagree": 0, "too_close_to_tell": 2}, "on_each_pair's_order": {"agree": 0, "disagree": 0, "too_close_to_tell": 1}, "mean_difference": -0.05, "mean_absolute_difference_as_percent_of_the_mean_size": null, "mean_absolute_difference_in_changes_between_members_as_percent_of_their_mean_size": null}}}]}